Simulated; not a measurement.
{"reaction": "[CrOF₄(OH)]⁻ + 3 H⁺ + 3 e⁻ ⇌ [CrF₄(H₂O)₂]⁻", "what": "Reduction of Cr(VI) with 4 × fluoride, at a net charge of −1, to Cr(III), with a proton for each electron", "ligand": {"name": "fluoride", "as_a_neutral_molecule": "HF", "SMILES_without_its_movable_protons,_and_with_its_donors_numbered": "[F-:1]"}, "about": "An equilibrium in water at 25 °C and infinite dilution, of the sort that decides what wet etches, cleans and polishes dissolve and keep in solution. A complex here has one central atom, and is given in its lowest form found, with whatever number of bound waters that has. Ions and ligands are crossed to fill series, so many of these species would really precipitate, polymerise or react further, or form too slowly to be seen, and none of that is considered.", "series": ["Reduction of M(VI) with 4 × fluoride, at a net charge of −1, to M(III), with a proton for each electron", "Reduction of Cr(VI) with 4 × L, at a net charge of −1, to Cr(III), with a proton for each electron", "Reduction of Cr(VI) with n × fluoride, at a net charge of −1, to Cr(III), with a proton for each electron", "Reduction of Cr(VI) with 4 × fluoride, at a net charge of q, to Cr(III), with a proton for each electron"], "method": {"solvent": "There are two models of the water, both inside a continuum. The fuller one gives each solute 12 explicit outer waters, beyond any that are bound to its centre. The other has no outer waters. The continuum has no hydrogen bonds, and hydrates small or highly charged ions too weakly, so without outer waters a reaction that neutralises charge is often too favourable by many powers of ten.", "structures": "The learned potential OrbMol-v2, with a cheap continuum and corrections from DFT, searched the number of bound waters, the donors, the protons' places, the shape and the conformation. The lowest forms were then relaxed in B3LYP-D4 by PySCF, in C-PCM water with SMD's radii, with def2-SVP on H to F, def2-TZVP on heavier atoms (less the main groups' f functions), and diffuse functions on N, chalcogens and halogens. They were ranked by their free energy in ωB97M-V, the main method, less 8 kJ/mol for each bound water, which is our estimate of its gain from outer waters. The lowest was given outer waters, as were any close second and any likely form with one or two more bound waters, which may last only among outer ones. The lowest of those was then taken, by that method and the potential's vibrations, or by DFT's own where those were in doubt. It's used in every method. The model with no outer waters uses the form from which that cluster was begun, which needn't be its own lowest. Except under its clusters, a species is described below as it is with no outer waters.", "outer_waters": "The learned potential searched about 250 arrangements of the outer waters on that form, and B3LYP-D4 relaxed the whole of the likeliest cluster in which the solute keeps its protons and ligands. Its vibrations are from one-sided differences of DFT's forces, less the potential's estimate of their anharmonic error. A solute X has the chemical potential of X(H₂O)₁₂, less that of (H₂O)₁₂ at a twelfth of the liquid's concentration. One minimum so stands for the liquid's many arrangements. Bound waters may come off as it relaxes, which leaves more than 12 outer ones, and those further ones are subtracted at water's own chemical potential. The solute's conformation isn't searched again among the waters, so it may keep an inner hydrogen bond that they would really open. A free ligand, or an ion with only water's ligands, usually has the mean of two or three independent searches. Any CCSD(T) value with outer waters is ωB97M-V's, plus what CCSD(T) changes in the reaction without them, in which each proton is for this counted as H₃O⁺ less H₂O. There is none if a species has another form among the waters.", "free_energies": "All methods share the terms for nuclear motion: a rigid rotor with B3LYP-D4's unscaled harmonic vibrations, from differences of its forces, with Grimme's free-rotor entropy for modes under about 100 cm⁻¹. Small imaginary wavenumbers, which waters' nearly free turns often give, count as real. The terms include the spin's multiplicity and the symmetry number, which for a complex and its clusters is that of its donors on the nearest ideal polyhedron, halved if it's chiral and its ligand isn't. A linear complex has the whole molecule's, if that is larger. Other forms, conformers and orbital degeneracy aren't counted. Solutes are at 1 mol/L, and water is the pure liquid.", "stand_ins": "So it searched again, with a closed-shell element standing in for the centre, for the forms and outer waters of [CrOF₄(OH)]⁻, and for the forms and outer waters of [CrF₄(H₂O)₂]⁻. DFT relaxed both results with the real element, and the second was taken if it was clearly lower or a new form.", "energies": "Final energies are single points by PySCF, in the def2-TZVPD basis with density fitting, in SMD's continuum of water at 25 °C, with SMD18's radii for Br and I and at least 2 Å for each metal. Elements past Kr have def2's scalar-relativistic core potentials, and there is no other relativity, no spin–orbit coupling and no counterpoise correction. The second continuum is C-PCM, with 1.2 times the van der Waals radii (1.32 Å for H, and at least 2.4 Å for metals) and no surface tensions. The values in a vacuum are on the same structures. There most ions with two or more negative charges don't bind their last electrons, which only the basis holds in. Open shells are unrestricted. Several fillings of the centre's open shell were tried where its levels lie close.", "water": "With outer waters, a water molecule's chemical potential is the step from (H₂O)₁₂ to (H₂O)₁₃, by the means of about 16 searches of each. Without them, it's that of one molecule in the continuum, at 55.34 mol/L.", "electrons": "The electron is at the standard hydrogen electrode, with H₂ gas at 1 bar calculated in the same method.", "properties": "Charges, spins and Wiberg's bond orders are of ωB97M-V's orbitals in SMD, in intrinsic atomic orbitals that are built on the free atoms' Hartree–Fock orbitals. The frontier levels are that calculation's too, where the lowest empty one is often a diffuse state, and the dipole is about the centre of mass.", "tests": "Of 464 species that were searched again with twice the starts, 13 came out over 14 kJ/mol lower with outer waters, which is 2.5 powers of ten in a constant, and 13 as much higher. The largest fall was 25 kJ/mol. Of 925 searches of outer waters on ions that had several, 1 ended over 25 kJ/mol above their middle one, or the lower of two. Such a stray is left out, but wouldn't be noticed in a complex with a ligand, which nearly always has only one. In 189 reactions with no outer waters, ωB97M-V/def2-QZVPPD was 2.9 kJ/mol from the main method on average (4.2% of their free energies' mean size). In 189 reactions with no outer waters, ωB97M-V by Psi4 was 0.9 kJ/mol from the main method on average (1.3% of their free energies' mean size).", "runs": "The runs below include those on rival forms, whose warnings needn't apply to the forms that are used."}, "doubts": ["Some of these results are doubtful; see the notes after them."], "results": [{"model": "with 12 outer waters", "equation": "[CrOF₄(OH)]⁻ + 3 H⁺ + 3 e⁻ ⇌ [CrF₄(H₂O)₂]⁻", "known_error": "Against 76 potentials that were measured, or follow from measured constants, ωB97M-V's values with 12 outer waters were 0.20 V off on average (34% of their mean size), with a mean error of +0.12. The other methods' average misses were: PBE0-D3(BJ) 0.19, r²SCAN-D4 0.31, CCSD(T) 0.08 (on 12). Between like-charged cases that differ only in the ion or the ligand, the 104 changes were off by 35% of their measured mean size, and 96% of the 83 of 0.2 V or more had the right sign. Within one oxidation state, the 46 changes were off by 14% of their measured mean size, and 100% of the 35 of 0.2 V or more had the right sign. The check of ωB97M-V, whose marks were 0.3 V, 50% and 85%, was passed. For the 6 with this case's charges, the mean error was +0.17, with a standard deviation of 0.39. For the 2 with this ion, the mean error was +0.54. Too few have this ligand to give an error for those.", "scatter": "Independent searches of one solute's outer waters scatter by about 6 kJ/mol, which here is a standard deviation of about 0.03 in the value.", "standard potential against the hydrogen electrode, in V": {"ωB97M-V": 2.55, "PBE0-D3(BJ)": 2.41, "r²SCAN-D4": 1.77}, "agreement": "The 3 methods agree in sign, and span 0.78, or 31% of ωB97M-V's value. They share the structures and the model of the water, whose errors aren't in that spread."}, {"model": "with no outer waters", "equation": "[CrOF₄(OH)]⁻ + 3 H⁺ + 3 e⁻ ⇌ [CrF₄(H₂O)₂]⁻", "known_error": "Against 76 potentials that were measured, or follow from measured constants, ωB97M-V's values with no outer waters were 0.47 V off on average (83% of their mean size), with a mean error of +0.43. The other methods' average misses were: PBE0-D3(BJ) 0.36, r²SCAN-D4 0.27, LC-ωPBE-D3(BJ) 0.44, CCSD(T) 0.29 (on 12). Between like-charged cases that differ only in the ion or the ligand, the 104 changes were off by 29% of their measured mean size, and 99% of the 83 of 0.2 V or more had the right sign. Within one oxidation state, the 46 changes were off by 18% of their measured mean size, and 100% of the 35 of 0.2 V or more had the right sign. The check of ωB97M-V, whose marks were 0.3 V, 50% and 85%, was missed. For the 6 with this case's charges, the mean error was +0.29, with a standard deviation of 0.45. For the 2 with this ion, the mean error was +0.24. Too few have this ligand to give an error for those.", "standard potential against the hydrogen electrode, in V": {"ωB97M-V": 2.33, "PBE0-D3(BJ)": 2.14, "r²SCAN-D4": 1.48, "LC-ωPBE-D3(BJ)": 2.26}, "agreement": "The 4 methods agree in sign, and span 0.85, or 36% of ωB97M-V's value. They share the structures and the model of the water, whose errors aren't in that spread.", "in_another_continuum": {"ωB97M-V in C-PCM": 2.3}}], "change_per_unit_of_pH_V": -0.059, "free_energy's_parts_kJ_per_mol, with H₂ as the reductant": {"ωB97M-V energy in a vacuum": -605.9, "ωB97M-V SMD solvation": -145.1, "B3LYP-D4 nuclear motion, with spin and symmetry": 75.1, "total with no outer waters": -675.9, "ωB97M-V change to the model with outer waters": -63.5, "total with 12 outer waters": -739.3}, "species": [{"species": "[CrOF₄(OH)]⁻", "spin": "singlet", "coordination_number": 6, "shape": "octahedral", "opposite_each_other": ["F and F", "F and O", "F and OH"], "bonds_to_the_centre": [{"donor": "F", "B3LYP-D4_lengths_Å": [1.814, 1.814, 1.817, 1.961], "ωB97M-V_bond_orders": [0.59, 0.59, 0.58, 0.34]}, {"donor": "O", "B3LYP-D4_lengths_Å": [1.548], "ωB97M-V_bond_orders": [2.1]}, {"donor": "OH", "B3LYP-D4_lengths_Å": [1.766], "ωB97M-V_bond_orders": [1.08]}], "ωB97M-V_charges_e": {"Cr": 1.65, "F, on average": -0.57, "OH": -0.15, "O": -0.2}, "most_positive_proton": {"on": "O", "ωB97M-V_charge_e": 0.426, "B3LYP-D4_bond_length_Å": 0.981}, "ωB97M-V_levels_eV": {"highest filled": -11.75, "lowest empty": -3.063}, "ωB97M-V_dipole_D": 4.64, "ωB97M-V_SMD_solvation_energy_kJ_per_mol": -240.1, "B3LYP-D4_zero_point_energy_kJ_per_mol": 67.0, "symmetry_number": 1, "searched": {"relaxations by the learned potential": 352, "constitutions ranked by DFT": 5, "forms that DFT began to relax": 16}, "B3LYP-D4_harmonic_wavenumbers_cm⁻¹": "152 178 192 268 271 317 327 335 345 406 454 543 578 626 684 834 1070 3630", "B3LYP-D4_atoms_Å": "Cr 0.000 0.000 0.000; F 0.651 1.532 0.729; F -0.206 -0.578 1.862; F -1.624 0.773 0.236; F 1.700 -0.605 0.178; O -0.671 -1.610 -0.275; O 0.117 0.342 -1.505; H -0.824 -2.013 0.605", "its_clusters_with_outer_waters": [{"hydrogen_bonds_given_to_the_outer_waters": 0, "hydrogen_bonds_taken_from_them": 6, "ωB97M-V_charge_on_them_e": -0.25, "B3LYP-D4_bonds_to_the_centre_Å": {"F": [1.787, 1.803, 1.837, 2.051], "O": [1.535], "OH": [1.749]}, "ωB97M-V_chemical_potential_less_that_with_no_outer_waters_kJ_per_mol": 13.9}], "the_first_cluster's_B3LYP-D4_atoms_Å": "Cr 0.000 0.000 0.000; F 1.167 1.327 -0.268; F 0.151 0.644 1.942; F -1.262 1.330 -0.124; F 1.435 -1.005 0.428; O -1.145 -1.084 0.756; O -0.181 -0.528 -1.430; H -1.244 -0.913 1.717; O -2.991 0.560 -2.292; H -3.098 -0.346 -1.917; H -2.477 1.030 -1.612; O 3.954 0.119 1.163; H 3.500 0.749 1.774; H 3.210 -0.353 0.750; O -3.595 0.854 1.428; H -2.914 0.997 0.748; H -3.090 0.951 2.272; O -5.587 2.673 1.101; H -4.837 2.040 1.248; H -5.374 3.450 1.640; O -3.177 -1.959 -1.120; H -2.779 -2.641 -1.683; H -2.533 -1.828 -0.400; O -1.176 0.263 -4.371; H -1.824 0.363 -3.633; H -0.405 -0.148 -3.953; O 5.451 -1.692 2.605; H 4.829 -2.183 3.162; H 4.887 -1.052 2.106; O 2.415 1.779 2.753; H 2.495 1.591 3.700; H 1.553 1.378 2.484; O -9.938 2.772 0.194; H -9.222 2.359 0.742; H -9.872 3.723 0.370; O -7.993 1.529 1.644; H -8.147 1.572 2.600; H -7.108 1.956 1.503; O -1.893 1.175 3.581; H -1.908 0.470 4.245; H -1.088 0.996 3.039; O -12.426 1.745 0.814; H -12.559 1.866 1.766; H -11.534 2.129 0.635"}, {"species": "[CrF₄(H₂O)₂]⁻", "spin": "quartet", "spins_tried": ["quartet"], "ωB97M-V_⟨S²⟩": 3.762, "coordination_number": 6, "shape": "octahedral", "opposite_each_other": ["F and F", "F and H₂O", "F and H₂O"], "bonds_to_the_centre": [{"donor": "F", "B3LYP-D4_lengths_Å": [1.878, 1.879, 1.901, 1.903], "ωB97M-V_bond_orders": [0.48, 0.48, 0.43, 0.42]}, {"donor": "H₂O", "B3LYP-D4_lengths_Å": [2.111, 2.112], "ωB97M-V_bond_orders": [0.24, 0.24]}], "ωB97M-V_charges_e": {"Cr": 1.62, "F, on average": -0.72, "H₂O, on average": 0.13}, "ωB97M-V_spin_on_the_centre": 2.83, "most_positive_proton": {"on": "O", "ωB97M-V_charge_e": 0.434, "B3LYP-D4_bond_length_Å": 0.972}, "ωB97M-V_levels_eV": {"highest filled": -9.803, "lowest empty": 0.754}, "ωB97M-V_dipole_D": 12.99, "ωB97M-V_SMD_solvation_energy_kJ_per_mol": -385.2, "B3LYP-D4_zero_point_energy_kJ_per_mol": 149.7, "symmetry_number": 2, "searched": {"relaxations by the learned potential": 704, "constitutions ranked by DFT": 17, "forms that DFT began to relax": 14}, "B3LYP-D4_harmonic_wavenumbers_cm⁻¹": "5 122 144 153 156 180 199 208 238 244 248 317 340 454 475 482 496 507 531 622 647 1570 1573 3743 3745 3817 3818", "B3LYP-D4_atoms_Å": "Cr 0.000 0.000 0.000; F -0.487 -0.050 1.839; F 0.790 0.144 -1.724; F -1.550 0.935 -0.501; F -0.760 -1.678 -0.367; O 1.797 -0.928 0.607; O 0.928 1.845 0.443; H 1.699 -1.489 1.394; H 1.746 2.016 -0.052; H 2.212 -1.490 -0.068; H 1.159 1.952 1.380", "its_clusters_with_outer_waters": [{"hydrogen_bonds_given_to_the_outer_waters": 4, "hydrogen_bonds_taken_from_them": 7, "ωB97M-V_charge_on_them_e": -0.1, "B3LYP-D4_bonds_to_the_centre_Å": {"F": [1.896, 1.914, 1.914, 1.933], "H₂O": [2.031, 2.048]}, "ωB97M-V_chemical_potential_less_that_with_no_outer_waters_kJ_per_mol": -49.6}], "the_first_cluster's_B3LYP-D4_atoms_Å": "Cr 0.000 0.000 0.000; F -0.519 -0.467 1.763; F 0.627 0.477 -1.765; F -1.453 1.239 -0.129; F -1.094 -1.385 -0.743; O 1.595 -1.254 0.096; O 1.224 1.423 0.819; H 1.546 -2.019 0.728; H 1.826 1.830 0.151; H 1.889 -1.630 -0.784; H 0.797 2.189 1.302; O -0.981 -3.789 0.505; H -1.066 -2.902 0.089; H -0.149 -3.726 1.022; O -0.272 -2.697 -2.965; H -0.399 -3.627 -2.663; H -0.621 -2.161 -2.219; O 0.115 3.547 1.987; H 0.784 4.224 2.171; H -0.351 3.851 1.163; O 0.582 4.108 -2.479; H 0.151 3.416 -3.029; H 1.369 3.646 -2.121; O -0.595 1.857 -3.677; H -0.136 1.272 -3.026; H -0.320 1.541 -4.551; O 2.503 2.313 -1.422; H 3.422 2.128 -1.669; H 1.967 1.563 -1.768; O -0.606 -5.213 -1.794; H 0.238 -5.686 -1.744; H -0.710 -4.776 -0.908; O -1.202 3.912 -0.348; H -1.345 2.939 -0.329; H -0.564 4.046 -1.088; O 1.412 -3.290 1.866; H 1.268 -2.762 2.694; H 2.185 -3.852 2.023; O 0.726 -1.543 3.808; H 0.265 -1.048 3.085; H 1.446 -0.962 4.095; O -3.030 1.239 -2.357; H -2.549 1.179 -1.504; H -2.312 1.461 -2.985; O 2.310 -2.242 -2.275; H 2.766 -3.094 -2.200; H 1.402 -2.461 -2.618"}], "notes_on_the_results": {"doubts": ["[CrOF₄(OH)]⁻: In a cluster with outer waters: Its relaxation didn't converge, and ended with a largest force of 0.024 eV/Å.", "[CrOF₄(OH)]⁻: Other clusters with outer waters were dropped as DFT relaxed them (in 1 attempt, a ligand came off the centre), so any that lasted may be untypical."]}, "run_times": ["a search by a learned potential (OrbMol-v2, with a cheap continuum), with single points and forces by B3LYP-D4 in C-PCM water in PySCF, 2 runs (11 to 14 atoms): 109 to 142 s each on 8 vCPUs (AMD EPYC).", "relaxation of the likeliest forms by B3LYP-D4 in C-PCM water, in PySCF, 3 runs (3 to 8 atoms): 17 to 112 s each on 4 vCPUs (AMD EPYC).", "a search by a learned potential (OrbMol-v2, with a cheap continuum and a closed-shell stand-in for the centre), with single points and forces by B3LYP-D4 in C-PCM water in PySCF, 2 runs (11 atoms): 93 to 145 s each on 8 vCPUs (AMD EPYC).", "relaxation of the likeliest forms by B3LYP-D4 in C-PCM water, in PySCF, 3 runs (11 atoms): 185 to 433 s each on 8 vCPUs (AMD EPYC, Intel Xeon).", "a search by a learned potential (OrbMol-v2, with a cheap continuum), with single points by B3LYP-D4 in C-PCM water in PySCF, 2 runs (3 to 11 atoms): 18 to 100 s each on 8 vCPUs (AMD EPYC).", "vibrations by B3LYP-D4 in C-PCM water, in PySCF, 3 runs (2 to 8 atoms): 5 to 170 s each on 4 vCPUs (AMD EPYC).", "def2-TZVPD single points in PySCF, in four functionals in SMD water, and in ωB97M-V also in C-PCM and a vacuum, 8 runs (2 to 11 atoms): 5 to 323 s each on 4 vCPUs (AMD EPYC, Intel Xeon).", "a search of outer waters by a learned potential (OrbMol-v2, with a cheap continuum), 2 runs (44 to 47 atoms): 704 to 799 s each on 32 vCPUs (AMD EPYC).", "relaxation with outer waters by B3LYP-D4 in C-PCM water, in PySCF, 4 runs (44 to 47 atoms): 1,402 to 5,345 s each on 16 vCPUs (AMD EPYC, Intel Xeon).", "a search of outer waters by a learned potential (OrbMol-v2, with a cheap continuum), with a closed-shell stand-in for the centre, 2 runs (44 to 47 atoms): 644 to 855 s each on 32 vCPUs (AMD EPYC, Intel Xeon).", "vibrations with outer waters by B3LYP-D4 in C-PCM water, in PySCF, 3 runs (44 to 47 atoms): 1,637 to 2,276 s each on 32 vCPUs (AMD EPYC, Intel Xeon).", "def2-TZVPD single points in PySCF, in three functionals in SMD water, 2 runs (44 to 47 atoms): 1,472 to 2,059 s each on 16 vCPUs (AMD EPYC, Intel Xeon).", "a search by a learned potential (OrbMol-v2, with a cheap continuum and a closed-shell stand-in for the centre), with single points by B3LYP-D4 in C-PCM water in PySCF (8 atoms): 69 s on 8 vCPUs (AMD EPYC).", "vibrations by B3LYP-D4 in C-PCM water, in PySCF (11 atoms): 84 s on 16 vCPUs (AMD EPYC).", "relaxation by B3LYP-D4 in C-PCM water, in PySCF (2 atoms): 17 s on 4 vCPUs (AMD EPYC)."]}